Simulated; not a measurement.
{"formula": "CrIrPt2", "space_group": "P4mm", "property": "Mössbauer parameters", "of": {"nucleus": "193Ir"}, "method": {"name": "r²SCAN", "program": "dft", "known_error": "These runs use the DFT code's usual PAW data, as the ground state did."}, "notes": ["The hyperfine field rests on the calculated magnetic order, leaves out its orbital and dipolar parts, which can be as large, and isn't given as a value. It has hardly been tested at this nucleus, and may be several times off.", "Spin–orbit coupling is left out, which can move the gradients at and beside Ir and Pt. In our tests it moved some heavy elements' by next to nothing, and Bi's in Bi₂Se₃ by over half.", "The gradients are those of the magnetic state, whose order, uneven filling of the orbitals or slight distortion can give a site a gradient or an asymmetry that the structure's symmetry forbids.", "The remaining notes are on the crystal's structure and ground state.", "r²SCAN puts the magnetic metals Cr, Fe and Co too low in energy beside many of their compounds, so one that has been made can seem unstable, most of all where that element is among its competing phases.", "r²SCAN can give a metal moments that are too large, or that the real one lacks, and can choose the wrong order."], "values": {"sites": {"Ir": {"isomer_shift_mm_per_s": 0.47, "quadrupole_splitting_mm_per_s": 0.19, "Vzz_1e21_V_per_m2": 1.23, "asymmetry": 0, "Vzz_axis": "along c", "contact_hyperfine_field_T": null}}}, "structure": {"cell": {"a": 2.719, "c": 7.795}, "sites": [["Cr", "1a", 0, 0, 0], ["Ir", "1b", 0.5, 0.5, 0.2304], ["Pt", "1a", 0, 0, 0.4893], ["Pt", "1b", 0.5, 0.5, 0.7611]], "relaxed_in": "r²SCAN", "starting_structure": "a calculated one from the Alexandria database"}, "ground_state": {"method": "r²SCAN", "program": "dft", "energy_above_hull_meV_per_atom": 77, "magnetic_order": "antiferromagnetic"}, "notes_on_the_results": {"notes": ["The parameters are for atoms at rest. Velocities are for the γ ray of 73 keV. The splitting has the sign of eQVzz, for the ground level's tabulated quadrupole moment Q of +751 mb (Stone, IAEA, INDC(NDS)-0833, 2021).", "At Ir the calculation gives a contact hyperfine field of zero.", "By Löwdin's projections in the DFT code, Ir's d orbitals hold 7.91 electrons, and dxy + dx²−y² − (dxz + dyz)/2 − dz² is −0.04, with z along the axis of Vzz. These counts move charge from anions to cations, so they compare only between sites with like neighbours, and to about 0.03 electron. A positive imbalance makes Vzz more positive, but uneven p orbitals, which aren't counted, often outweigh it.", "The isomer shift is against Ir metal, from the density at the nucleus by a straight line that is fitted to the measured shifts of 7 sites. So few sites make the known error itself unsure, and five of them are complex ions, which we calculated in salts of our own choice."]}, "run_times": {"this_property": ["r²SCAN single point with electric field gradients (8 atoms, 3,456 k-points, spin-polarised): 1.7 min on 16 vCPUs (Intel Xeon).", "r²SCAN single point with electric field gradients on a coarser k-mesh as a check (8 atoms, 1,600 k-points, spin-polarised): 3.7 min on 4 vCPUs (Intel Xeon).", "r²SCAN single point (8 atoms, 800 k-points, spin-polarised): 74 s on 4 vCPUs (Intel Xeon).", "Together these used 46 vCPU-minutes."]}}